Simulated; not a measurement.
{"formula": "Hf5Fe4Rh", "space_group": "P4/mmm", "property": "electric field gradients and quadrupole couplings", "method": {"name": "r²SCAN", "program": "dft", "known_error": "In our tests on 74 crystals, none a known magnet or with a U, 83 quadrupole couplings lay typically 10% from the measured ones, but small ones can be far off, and in four salts with nearly degenerate d orbitals Fe's Mössbauer splittings were mostly 1.6 to 3 times too large."}, "notes": ["The gradients are for atoms at rest. Vzz is the tensor's principal value of largest size. A coupling is the size of eQVzz/h, for the isotope's tabulated quadrupole moment Q (Stone, IAEA, INDC(NDS)-0833, 2021). A site's number counts its element's sites in the structure's order.", "Spin–orbit coupling is left out, which can move the gradients at and beside Hf. In our tests it moved some heavy elements' by next to nothing, and Bi's in Bi₂Se₃ by over half.", "The gradients are those of the magnetic state, whose order, uneven filling of the orbitals or slight distortion can give a site a gradient or an asymmetry that the structure's symmetry forbids. Where it makes a site's atoms differ, the largest is given. An NQR line leaves out the hyperfine field of that order, which would split it.", "The remaining notes are on the crystal's structure and ground state.", "r²SCAN puts the magnetic metals Cr, Fe and Co too low in energy beside many of their compounds, so one that has been made can seem unstable, most of all where that element is among its competing phases.", "r²SCAN can give a metal moments that are too large, or that the real one lacks, and can choose the wrong order."], "caution": "Some of these results are doubtful; see the notes after them.", "values": {"sites": {"Hf1": {"Vzz_1e21_V_per_m2": 3.41, "asymmetry": 0.0, "Vzz_axis": "along c", "isotope": "177Hf", "quadrupole_coupling_size_MHz": 278, "highest_NQR_line_MHz": 59.5}, "Hf2": {"Vzz_1e21_V_per_m2": 2.65, "asymmetry": 0.0, "Vzz_axis": "along c", "isotope": "177Hf", "quadrupole_coupling_size_MHz": 216, "highest_NQR_line_MHz": 46.3}, "Hf3": {"Vzz_1e21_V_per_m2": 3.31, "asymmetry": 0.0, "Vzz_axis": "along c", "isotope": "177Hf", "quadrupole_coupling_size_MHz": 269, "highest_NQR_line_MHz": 57.7}, "Fe1": {"Vzz_1e21_V_per_m2": -0.19, "asymmetry": 0.0}, "Fe2": {"Vzz_1e21_V_per_m2": 0.85, "asymmetry": 0.0}, "Rh": {"Vzz_1e21_V_per_m2": -4.72, "asymmetry": 0.0}}}, "structure": {"cell": {"a": 3.18, "c": 15.674}, "sites": [["Hf", "1a", 0, 0, 0], ["Hf", "2g", 0, 0, 0.1969], ["Hf", "2g", 0, 0, 0.3932], ["Fe", "2h", 0.5, 0.5, 0.0995], ["Fe", "2h", 0.5, 0.5, 0.2993], ["Rh", "1d", 0.5, 0.5, 0.5]], "relaxed_in": "r²SCAN", "starting_structure": "a calculated one from the Alexandria database"}, "ground_state": {"method": "r²SCAN", "program": "dft", "energy_above_hull_meV_per_atom": 45, "magnetic_order": "antiferromagnetic"}, "notes_on_the_results": {"notes": ["At Fe1, Fe2 and Rh, a coarser mesh of k-points may change the gradient by up to a quarter, or by 0.04 × 10²¹ V/m² where it is small."]}, "run_times": {"this_property": ["r²SCAN single point with electric field gradients, 2 runs (20 atoms, spin-polarised): 92 s (288 k-points) and 3.0 min (578 k-points) on 16 vCPUs (Intel Xeon)."]}}